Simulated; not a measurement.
{"series": "Added Cl atoms in amorphous InGaZnO₄", "what_changes": "the site", "about": "These values are gathered from the members' own records, and the series may have further members that aren't given here. A pair of members is compared in the methods that have both. The methods disagree on it if two put it in opposite orders, each by more than any stated margin, and it's otherwise too close to tell if one is within that margin. Signs are counted likewise. A percentage is null where the mean size is within the margin. Agreement between methods doesn't show that they're right.", "quantities": [{"quantity": "the formation energy at charge −1, in eV", "methods_and_checks": ["Plane-wave PAW DFT in our DFT code, in periodic amorphous cells of about 72 metal atoms that a learned potential quenched and r²SCAN relaxed. r²SCAN found the structures, and the hybrids are single points there. DD-PBE0 has 1/ε∞ of exact exchange, and HISS is a double range-separated hybrid. Each site is an O that was chosen at random, apart from its cell's others. \"HSE06, relaxed\" is no single point, but has each structure converged again in HSE06. At each charge DFT relaxed starting structures about the site. Where a first round of those gave a form of the wanted sort, with an even number of electrons, a learned potential proposed more. The lowest form of that sort was taken, which needn't be the lowest in the cell. Where hops were searched, it then settled, step by step, into any lower minimum that it reaches with its charge kept, either over less than 0.2 eV or, if that minimum is no hop away, by a way no higher than its lowest hop. The film wasn't annealed about it. Only the ion Cl⁻ was searched, between the film's atoms or in the place of an O that it pushes out. The first starts lay within about 3.5 Å of the chosen O, and were followed wherever they relaxed to. A formation energy has the Fermi level at the same method's conduction edge, counts Cl from ½Cl₂ at rest, and has Kumagai and Oba's correction for a charge's images. A site that has no such form, as one that traps nothing, has no value. At 30 sites of ten such defects in three compositions, r²SCAN's search was repeated with up to twice the starts and other random shakes. Of their 55 forms, 51 kept their energy within 0.05 eV. The other four differed by 0.3 to 0.5 eV (20 to 35% of r²SCAN's mean gap), two each way, so a search can miss a lower form. In cells four times as large, relaxed again in r²SCAN at the lower cutoff and with no new search, 55 formation energies moved by 0.13 eV, and 39 levels by 0.12 (root mean squares; both about 9% of that gap). Those of charged added O, of two holes and of two trapped electrons moved by up to 0.5. At the same structures, 16 r²SCAN levels differed in VASP by 0.04 eV, and 47 formation energies by 0.08 (root mean squares; 3 and 6% of that gap). No energy or level of this defect in an amorphous film was compared with a measurement, so those and their trends with composition are unchecked. In crystals, the enthalpies of making ZnCl₂, GaCl₃ and InCl₃ from their metals' oxides and Cl₂, with O₂ given off, were compared with measured ones, at 298 K and with r²SCAN's harmonic modes. HSE06's were 0.06 eV off for each Cl (a root mean square; 25% of these small enthalpies), within our bar of 0.2 eV, r²SCAN's 28%, DD-PBE0's 24% and HISS's 9%. HSE06's changes between metals were off by 12% of the measured changes, within our bar of 50%. None has dispersion, which would lower these open crystals, so errors may cancel there. HSE06's gap of amorphous InGaZnO₄ is 21% under measured ones, and DD-PBE0's and HISS's are 8 to 9% over."], "members": [{"member": "cell 1, site 81", "note": "Its own metals are Zn3.", "r²SCAN": -0.48, "HSE06": -0.3, "DD-PBE0": -0.75, "HSE06, relaxed": -0.35}, {"member": "cell 1, site 94", "note": "Its own metals are In3.", "r²SCAN": -1.25, "HSE06": -1.11, "DD-PBE0": -1.57, "HSE06, relaxed": -1.14}, {"member": "cell 2, site 136", "note": "Its own metals are GaZn.", "r²SCAN": -0.76, "HSE06": -0.58, "HSE06, relaxed": -0.62}, {"member": "cell 2, site 148", "note": "Its own metals are In2Zn2. A form of it settled lower while its hops were searched.", "r²SCAN": -1.12, "HSE06": -0.79, "DD-PBE0": -1.21, "HSE06, relaxed": -0.82}, {"member": "cell 3, site 110", "note": "Its own metals are In.", "r²SCAN": -1.48, "HSE06": -1.29, "DD-PBE0": -1.72, "HSE06, relaxed": -1.3}, {"member": "cell 3, site 151", "note": "Its own metals are In. A form of it settled lower while its hops were searched.", "r²SCAN": -1.48, "HSE06": -1.3, "DD-PBE0": -1.72, "HSE06, relaxed": -1.3}, {"member": "cell 4, site 130", "note": "Its own metals are Zn2. A form of it settled lower while its hops were searched.", "r²SCAN": -0.92, "HSE06": -0.87, "DD-PBE0": -1.34, "HSE06, relaxed": -0.89}, {"member": "cell 4, site 162", "note": "Its own metals are In3.", "r²SCAN": -1.13, "HSE06": -1.04, "DD-PBE0": -1.5, "HSE06, relaxed": -1.07}, {"member": "cell 5, site 102", "note": "Its own metals are In2Zn.", "r²SCAN": -0.34, "HSE06": -0.18, "DD-PBE0": -0.63, "HSE06, relaxed": -0.22}, {"member": "cell 5, site 92", "note": "Its own metals are InZn.", "r²SCAN": -1.65, "HSE06": -1.5, "DD-PBE0": -1.95, "HSE06, relaxed": -1.53}, {"member": "cell 6, site 119", "note": "Its own metals are In2GaZn.", "r²SCAN": -0.39, "HSE06": -0.28, "DD-PBE0": -0.75, "HSE06, relaxed": -0.32}, {"member": "cell 6, site 132", "note": "Its own metals are InGaZn. A form of it settled lower while its hops were searched.", "r²SCAN": 0.06, "HSE06": 0.24, "DD-PBE0": -0.22, "HSE06, relaxed": 0.2}, {"member": "cell 7, site 117", "note": "Its own metals are In3Zn.", "r²SCAN": -0.67, "HSE06": -0.55, "HSE06, relaxed": -0.58}, {"member": "cell 7, site 140", "note": "Its own metals are In2GaZn. A form of it settled lower while its hops were searched.", "r²SCAN": -0.96, "HSE06": -0.83, "DD-PBE0": -1.28, "HSE06, relaxed": -0.85}, {"member": "cell 8, site 114", "note": "Its own metals are InGa2.", "r²SCAN": -0.67, "HSE06": -0.63, "DD-PBE0": -1.09, "HSE06, relaxed": -0.66}, {"member": "cell 8, site 155", "note": "Its own metals are In2Zn2. Its defect led to a lower form of the cell. A form of it settled lower while its hops were searched.", "HSE06": -0.92, "DD-PBE0": -1.39, "HSE06, relaxed": -0.95}]}, {"quantity": "the barrier of the lowest hop found at charge −1 (Cl moves to another place), in eV"}]}